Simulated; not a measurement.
{"film": "amorphous In–Ga–Zn oxide (In:Ga:Zn = 4:2:3)", "defect": "an added H₂ molecule", "method": "Plane-wave PAW DFT in our DFT code, at the one k-point (¼, ¼, ¼) and at the film's own fixed lattice. r²SCAN found the structures, with the middle of a smooth cutoff at 330 eV in the searches and then at 540 eV. HSE06, DD-PBE0 and HISS are single points at those structures, at 510 eV. DD-PBE0 has 1/ε∞ = 0.267 of exact exchange, by the film's calculated ε∞, and HISS is a double range-separated hybrid. An even number of electrons was relaxed without spin, and then tested for a lower magnetic state in r²SCAN, but in the hybrids only at saddles with a narrow gap. \"HSE06, relaxed\" is no single point, but has each structure converged again in HSE06. At each charge DFT relaxed starting structures about the site, and for a full shell that stayed there a learned potential proposed more. The lowest form at the site was taken, which needn't be the lowest in the cell. Where hops were searched, it then settled, step by step, into any lower minimum that it reaches with its electrons kept, either over less than 0.2 eV or, if that minimum is no hop away, by a way no higher than its lowest hop. Values are for the settled form unless they say otherwise. Only intact H₂ was searched, and a split pair may lie lower. Its turning is treated as a harmonic vibration, which is crude in a wide void. A formation energy has the Fermi level at the conduction edge, counts O from ½O₂ and H from ½H₂ at rest, and has Kumagai and Oba's correction for a charge's images. A level (q/q′) is the Fermi level at which those charges tie. Levels are counted from the same method's conduction edge in the perfect cell, with its atoms at rest, so a negative one is in the gap and a positive one in the band. A hop moves an O or H by over 1.5 Å to another site, or changes what an H is bonded to. It keeps any trapped electrons at every minimum and saddle on its way, and in r²SCAN has a barrier back of at least 0.15 eV. Its barrier is r²SCAN's highest saddle over the start, with no zero-point energy or correction for images. Where it has several, those within 0.1 eV of that one were tested too, and some lower ones, as where its prefactor is large. Its rate adds the waiting time over any of them that lengthens the wait by a quarter or more in some method. An untested one may still be the slowest. A rate is along that one way, and counts no time in any minimum but the start. A hop's end may fall further. A single hop may be undone, so these aren't the activation energies of diffusion. Rates are from harmonic transition-state theory with quantum modes and no thermal expansion, times Skodje and Truhlar's tunnelling factor for a parabolic barrier. A prefactor is one saddle's rate divided by exp(−barrier/kT), so it includes the zero-point energy, which the barrier leaves out. Every method's rate has r²SCAN's prefactor, in which any other mode within 15 cm⁻¹ of zero counts as 15. A site that has no such form, as one that traps nothing, has no value. A hop is a site's lowest of its sort in r²SCAN, even where the defect would sooner ionise. A site has no value where none of that sort was converged, and may have none where its search suggests a lower one, so those that have one needn't be typical. Nor has it one in a method in which the hop is shallow, with a filled level at its start or a counted saddle over the conduction edge or within 0.3 eV of it. Two sites of a cell that give the same values, as where they lead to one form, count once. Each quantity is over the sites that have it in all the methods shown, and a method that lacks over a fifth of its sites isn't shown. Sites are grouped by the metals about the vacant site, the hydroxyl's O or the hydride, and for a level about the O that was taken out.", "film's_making": "The film is modelled by 6 cubic, periodic and stoichiometric cells of 168 atoms, with no surface and no hydrogen of their own. A learned potential cooled each from a melt, at 10 K/ps from 1,900 to 700 K, at no pressure. 2 more of this film's cells were dropped for beginning to crystallise. r²SCAN relaxed the cells to zero pressure, though a cube keeps a shear stress of about 1 GPa, and aged them: it put a vacancy (neutral, and +2) or a proton at each O, or a hydride beside each metal atom, relaxed, undid that and relaxed again, and kept any form that was over 0.04 eV lower with no O–O or metal–metal bond. A wider search can still find lower ones. A sputtered or ALD film isn't made so, and its structure may differ.", "known_errors": {"levels": "At 34 sites r²SCAN's search was repeated with twice the effort and another seed. Of their 60 forms, 49 kept their energy within 0.05 eV. Seven came out lower, by up to 0.4 eV (about 30% of r²SCAN's gap), and four higher, by up to 0.75. Forms in five compositions were relaxed again in cells eight times as large, in r²SCAN at the lower cutoff and with no new search. Some bare vacancies then gave their electrons to the band, and fell by 0.4 to 1.5 eV (30% of r²SCAN's gap or more), so the small cell can hold forms that a film wouldn't. They were all three neutral ones whose filled level lay within 0.3 eV of the conduction edge, three of 13 from there to 0.7, and seven of nine at +1 within 0.6, but none of 13 deeper forms. With electrons kept at the defect, 39 levels moved by 0.05 eV (root mean square; 4% of that gap), and 81 formation energies by 0.06, but 20 others, in which more than five atoms move over 0.5 Å, by 0.18 (15%). At the same structures, 16 r²SCAN levels differed in VASP by 0.04 eV, and 40 formation energies by 0.07 (root mean squares; 3 and 5% of the gap). From each method's conduction edge, 29 levels lay on average 0.57 eV higher in r²SCAN than in the RPA with G₀W₀'s edge, and 0.40 higher in HSE06 (19 and 14% of G₀W₀'s gap). DD-PBE0's and HISS's differed from the RPA's by 2 and 5% of it (root mean squares), though their gaps are 17% wider.", "hops": "At 34 sites r²SCAN's search was repeated with twice the effort and another seed. Of their 50 lowest barriers, 37 stayed within 0.05 eV. The rest moved by a median of 24%, and three several-fold, mostly as the defect began in another form. At the full cutoff and with opposite finite differences, 12 hops' r²SCAN prefactors moved by 0.08 of a decade (root mean square; 20%), but the harmonic approximation itself wasn't tested. Converged again in cells eight times as large, in r²SCAN at the lower cutoff, 61 barriers moved by 0.10 eV (root mean square; 12% of their mean), and most where the defect rearranges the film widely. Nine more had saddles whose filled level lay over r²SCAN's conduction edge or within 0.3 eV of it, and at least four of those ionised. Even with their electrons kept at the defect, the nine fell by 25% on average (17% in HSE06 at those structures), and two by over 75%. At the same structures, 31 r²SCAN barriers differed in VASP by 0.05 eV (root mean square; 6%). Against the RPA at the same structures, 36 barriers of defects with H were on average 12% lower in r²SCAN, and 7 to 8% in HSE06 and DD-PBE0, while HISS's scattered by 12%. For 24 of bare vacancies, the root mean square difference was 5% in HSE06 and DD-PBE0, 10% in r²SCAN and 14% in HISS."}, "lab_check": {"levels": "We found no measured energy of H₂ in such a film, so that is unchecked. In crystalline ZnO, r²SCAN's harmonic H–H stretch was 1.4% under the one that measured lines imply.", "hops": "We found no measured barrier or rate that is known to be this defect's, so these values are unchecked. Models of films' anneals and transistors' drift that were built on like calculations have missed their tests against measurements."}, "density_g/cm³": 6.04, "sites": "6 in 6 cells, each chosen beside its cell's widest void", "mean_gap_eV": {"r²SCAN": 1.12, "HSE06": 2.21, "DD-PBE0": 3.07, "HISS": 3.14, "HSE06, relaxed": 2.27}, "the formation energy at charge 0, where H₂ stays whole, in eV": {"sites": 6, "mean": {"r²SCAN": 0.17, "HSE06": 0.28, "DD-PBE0": 0.27, "HISS": 0.23, "HSE06, relaxed": 0.29}, "standard_deviation": {"r²SCAN": 0.08, "HSE06": 0.08, "DD-PBE0": 0.07, "HISS": 0.08, "HSE06, relaxed": 0.07}, "least": {"r²SCAN": 0.05, "HSE06": 0.17, "DD-PBE0": 0.16, "HISS": 0.13, "HSE06, relaxed": 0.17}, "most": {"r²SCAN": 0.28, "HSE06": 0.39, "DD-PBE0": 0.37, "HISS": 0.32, "HSE06, relaxed": 0.39}}, "the barrier of the lowest hop found at charge 0 (from H₂ to one H on metal and a hydroxyl), in eV": {"sites": 6, "mean": {"r²SCAN": 0.46, "HSE06": 0.46, "DD-PBE0": 0.47, "HISS": 0.55, "HSE06, relaxed": 0.45}, "standard_deviation": {"r²SCAN": 0.12, "HSE06": 0.09, "DD-PBE0": 0.08, "HISS": 0.09, "HSE06, relaxed": 0.09}, "least": {"r²SCAN": 0.34, "HSE06": 0.35, "DD-PBE0": 0.35, "HISS": 0.42, "HSE06, relaxed": 0.33}, "most": {"r²SCAN": 0.66, "HSE06": 0.57, "DD-PBE0": 0.56, "HISS": 0.65, "HSE06, relaxed": 0.57}}, "log10 of the rate per second of the lowest hop found at charge 0 (from H₂ to one H on metal and a hydroxyl), at 100 °C": {"sites": 6, "mean": {"r²SCAN": 6.9, "HSE06": 7.0, "DD-PBE0": 6.9, "HISS": 5.7, "HSE06, relaxed": 7.0}, "standard_deviation": {"r²SCAN": 2.1, "HSE06": 1.5, "DD-PBE0": 1.4, "HISS": 1.0, "HSE06, relaxed": 1.6}}, "log10 of the rate per second of the lowest hop found at charge 0 (from H₂ to one H on metal and a hydroxyl), at 250 °C": {"sites": 6, "mean": {"r²SCAN": 8.5, "HSE06": 8.5, "DD-PBE0": 8.4, "HISS": 7.6, "HSE06, relaxed": 8.6}, "standard_deviation": {"r²SCAN": 1.5, "HSE06": 1.1, "DD-PBE0": 1.0, "HISS": 0.7, "HSE06, relaxed": 1.1}}, "log10 of the rate per second of the lowest hop found at charge 0 (from H₂ to one H on metal and a hydroxyl), at 400 °C": {"sites": 6, "mean": {"r²SCAN": 9.3, "HSE06": 9.4, "DD-PBE0": 9.3, "HISS": 8.6, "HSE06, relaxed": 9.4}, "standard_deviation": {"r²SCAN": 1.2, "HSE06": 0.8, "DD-PBE0": 0.8, "HISS": 0.5, "HSE06, relaxed": 0.9}}, "the barrier of the lowest hop found at charge 0 (H₂ moves to another place), in eV": {"sites": 5, "mean": {"r²SCAN": 1.33, "HSE06": 1.32, "DD-PBE0": 1.32, "HISS": 1.35, "HSE06, relaxed": 1.32}, "standard_deviation": {"r²SCAN": 0.67, "HSE06": 0.68, "DD-PBE0": 0.68, "HISS": 0.7, "HSE06, relaxed": 0.68}, "least": {"r²SCAN": 0.63, "HSE06": 0.58, "DD-PBE0": 0.57, "HISS": 0.55, "HSE06, relaxed": 0.58}, "most": {"r²SCAN": 2.43, "HSE06": 2.45, "DD-PBE0": 2.45, "HISS": 2.49, "HSE06, relaxed": 2.45}}, "log10 of the rate per second of the lowest hop found at charge 0 (H₂ moves to another place), at 100 °C": {"sites": 5, "mean": {"r²SCAN": -5.7, "HSE06": -5.6, "DD-PBE0": -5.6, "HISS": -6.0, "HSE06, relaxed": -5.6}, "standard_deviation": {"r²SCAN": 9.2, "HSE06": 9.4, "DD-PBE0": 9.4, "HISS": 9.6, "HSE06, relaxed": 9.4}}, "log10 of the rate per second of the lowest hop found at charge 0 (H₂ moves to another place), at 250 °C": {"sites": 5, "mean": {"r²SCAN": -0.5, "HSE06": -0.4, "DD-PBE0": -0.4, "HISS": -0.7, "HSE06, relaxed": -0.4}, "standard_deviation": {"r²SCAN": 6.5, "HSE06": 6.7, "DD-PBE0": 6.7, "HISS": 6.8, "HSE06, relaxed": 6.7}}, "log10 of the rate per second of the lowest hop found at charge 0 (H₂ moves to another place), at 400 °C": {"sites": 5, "mean": {"r²SCAN": 2.4, "HSE06": 2.5, "DD-PBE0": 2.5, "HISS": 2.2, "HSE06, relaxed": 2.5}, "standard_deviation": {"r²SCAN": 5.1, "HSE06": 5.2, "DD-PBE0": 5.2, "HISS": 5.3, "HSE06, relaxed": 5.2}}}